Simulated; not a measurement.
{"formula": "Fe7B3", "space_group": "P6_3mc", "property": "relaxed structure and formation energy", "method": {"name": "r²SCAN", "program": "dft", "known_error": "On magnetic metals in our tests, it missed measured formation enthalpies by 0.08 eV per atom and volumes by 2% on average. Its competing phases and elements may have used any of our builds. Put on one zero, their energies agreed within 0.13 meV per atom in nine of ten, but about one magnetic run in fifty ended in another state."}, "notes": ["A learned potential took the relaxation's first steps, and DFT finished it. No distortion of lower symmetry was looked for, except any that an order of spins or orbitals brings, so the crystal may be unstable against one.", "The hull is built from a list of measured and predicted phases of these elements, in the same method. Most of those were relaxed by a learned potential and then loosely by DFT, which in a few left the potential's cell as it was.", "In our tests the cohesive energies of 22 transition metals missed by 0.4 eV per atom on average, and a compound carries its elements' errors in proportion.", "The states at the Fermi level are averaged over about 0.1 eV.", "A label such as Fe1 counts that element's sites, in the structure's order.", "The formation energy is relative to ferromagnetic bcc Fe and α-rhombohedral B.", "Our list of phases has no other structure of this formula, so none was compared.", "r²SCAN puts the magnetic metals Cr, Fe and Co too low in energy beside many of their compounds, so one that has been made can seem unstable, most of all where that element is among its competing phases. In our tests, the formation energies of CoSb, Co₂P, Zr₂Co, HfCo₂, FeGe, FeSi and Cr₃Si lay about 0.1 to 0.2 eV per atom above measured ones, but those of Pt's alloys with Cr or Fe (CrPt₃, FePt, FePt₃ and Fe₃Pt) lay about as far below.", "r²SCAN can give a metal moments that are too large, or that the real one lacks, and can choose the wrong order."], "values": {"formation_energy_eV_per_atom": -0.152, "energy_above_hull_meV_per_atom": 67, "cohesive_energy_eV_per_atom": 5.28, "band_gap_eV": 0.0, "states_at_fermi_level_per_eV_per_atom": 0.36, "unenhanced_sommerfeld_coefficient_mJ_per_K2_per_mol_of_atoms": 0.86, "density_g_per_cm3": 7.35, "volume_Å3_per_atom": 9.57, "magnetic_order": "ferromagnetic", "kind_of_order_is_decided_in_this_method": true, "net_moment_μB_per_formula_unit": 16.14, "dimensions_of_bonding": 3, "is_polar": true, "nearest_neighbours_Å": {"Fe–B": 2.05}, "neighbours": {"Fe1": "3 B at 2.05 Å and 12 Fe at 2.59 to 2.76 Å", "Fe2": "4 B (3 at 2.07 and 1 at 2.46 Å) and 11 Fe at 2.49 to 2.79 Å", "Fe3": "4 B (2 at 2.11 and 2 at 2.48 Å, the nearest two 97° apart) and 11 Fe at 2.38 to 2.79 Å", "B": "9 Fe (6 at 2.05 to 2.11 and 3 at 2.46 to 2.48 Å)"}, "lowest_mixture_of_other_formulas": [{"formula": "Fe2B", "space_group": "I4/mcm", "share_of_atoms": 0.9, "formation_energy_eV_per_atom": -0.243, "structure_is_from": "the Materials Project"}, {"formula": "Fe", "share_of_atoms": 0.1}], "energy_above_that_mixture_meV_per_atom": 67}, "structure": {"cell": {"a": 7.194, "c": 4.269}, "sites": [["Fe", "2b", "1/3", "2/3", 0], ["Fe", "6c", 0.1269, 0.8731, 0.232], ["Fe", "6c", 0.4574, 0.5426, 0.4878], ["B", "6c", 0.1873, 0.8127, 0.7801]], "relaxed_in": "r²SCAN", "before_relaxation": {"source": "a guess, made by putting other elements into another crystal's structure, and relaxing or resizing it with learned potentials", "space_group": "P6_3mc", "cell": {"a": 7.108, "c": 4.392}, "sites": [["Fe", "2b", "1/3", "2/3", 0], ["Fe", "6c", 0.1272, 0.8728, 0.2214], ["Fe", "6c", 0.4591, 0.5409, 0.4834], ["B", "6c", 0.1882, 0.8118, 0.7808]]}}, "notes_on_the_results": {"notes": ["The relaxed crystal is itself among the listed phases, one built by analogy with a form of Ru₇B₃."]}, "run_times": {"relaxation_and_ground_state": ["The learned potential PET-OMat, first guess at the structure, which DFT may not use (20 atoms): 12 s on 4 vCPUs (AMD EPYC).", "r²SCAN single point, 2 runs (20 atoms): 19 s (324 k-points, light settings) and 21 s (96 k-points, spin-polarised) on 4 vCPUs (AMD EPYC).", "r²SCAN single point, 19 runs (spin-polarised): from 13 s (20 atoms, 243 k-points, light settings) to 98 s (80 atoms, 108 k-points, light settings) on 16 vCPUs (AMD EPYC), summing to 7.2 min.", "r²SCAN relaxation, 3 runs (20 atoms, 243 k-points, spin-polarised): from 26 s (6 steps) to 41 s (7 steps) on 16 vCPUs (AMD EPYC), summing to 1.7 min.", "r²SCAN single point with band energies (20 atoms, 588 k-points, bands at 116 k-points, spin-polarised): 39 s on 16 vCPUs (AMD EPYC).", "Together these used 2.6 vCPU-hours."]}}